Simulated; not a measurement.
{"formula": "W2Ga5", "space_group": "P4/mbm", "property": "Bader charges", "method": {"name": "r²SCAN, with Bader's analysis of the density", "program": "our DFT code", "known_error": "In our tests on over 100 crystals, our DFT code's and VASP's mean charges of an element differed by 0.01 e in the median, and by about 0.3 e at most, in perchlorates, where our DFT code's match a calculation with all the electrons."}, "notes": ["A Bader charge is not an oxidation state: in a salt it's usually smaller, and in an alloy it also counts how the atoms share the space.", "Our own script averages the atoms' charges, and gives any maximum of the density on a bond between two like atoms of a non-metal or metalloid to those atoms.", "Electrons between the atoms, as in an electride, count as an atom's unless the density has a maximum there.", "The values leave out spin–orbit coupling."], "structure": {"cell": {"a": 9.075, "c": 2.706}, "sites": [["W", "4g", 0.1794, 0.6794, 0], ["Ga", "2c", 0, 0.5, 0.5], ["Ga", "8j", 0.0583, 0.1993, 0.5]], "relaxed_in": "r²SCAN", "starting_structure": "a calculated one from the Materials Project"}, "values": {"mean_charges_e": {"W": 0.07, "Ga": -0.03}, "mean_basin_volumes_Å3": {"W": 17.1, "Ga": 15.4}}, "ground_state": {"method": "r²SCAN", "program": "our DFT code", "energy_above_hull_meV_per_atom": 125, "magnetic_order": "none"}, "run_times": {"this_property": ["Our DFT code, r²SCAN single point with Bader charges (14 atoms, 384 k-points): 55 s on 4 vCPUs (AMD EPYC)."]}}